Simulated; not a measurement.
{"formula": "Pb2HgCl4", "space_group": "C2/m", "property": "effective masses", "method": {"name": "r²SCAN+rVV10 without spin–orbit coupling or phonons, as the bare bands' conductivity masses, averaged over each edge's carriers at 300 K", "program": "The DFT code and BoltzTraP2 26.3.1", "known_error": "Without spin–orbit coupling, masses in compounds of Tl, Pb, Bi, Po or At can be far off, and in our tests on two lead chalcogenides were about four times the measured ones or more."}, "notes": ["A carrier's mass is the harmonic mean over directions.", "The distance to the next band is the least at one k-point, among the states within 0.1 eV of the edge.", "Spin–orbit coupling on its heavy atoms can change the masses markedly.", "The remaining notes are on the crystal's structure and ground state.", "Without spin–orbit coupling, the gap in r²SCAN+rVV10 of a halide of Tl or Pb is typically about 10% too narrow.", "With spin–orbit coupling a gap in r²SCAN+rVV10 is usually too narrow, so it needn't be nearer the real one than the gap without."], "structure": {"cell": {"a": 15.706, "b": 4.252, "c": 7.791, "beta": 114.24}, "sites": [["Pb", "4i", 0.228, 0, 0.2398], ["Hg", "2a", 0, 0, 0], ["Cl", "4i", 0.1628, 0, 0.8042], ["Cl", "4i", 0.3572, 0, 0.6136]], "relaxed_in": "r²SCAN+rVV10", "starting_structure": "a calculated one from the Alexandria database"}, "values": {"electron_mass_mₑ": 0.31, "electron_masses_by_direction_mₑ": {"at 19° from the normal to the bc plane": 0.17, "at 19° from c": 0.52, "along b": 0.56}, "electron_density_of_states_mass_mₑ": 0.35, "effective_density_of_conduction_states_at_300_K_per_cm3": 5.3e+18, "conduction_bottom_at": "Γ", "distance_to_the_next_conduction_band_eV": 2.09, "hole_mass_mₑ": 0.55, "hole_masses_by_direction_mₑ": {"at 13° from the normal to the bc plane": 0.23, "at 13° from c": 0.94, "along b": 8.0}, "hole_density_of_states_mass_mₑ": 1.4, "effective_density_of_valence_states_at_300_K_per_cm3": 4e+19, "valence_top_at": "Γ", "distance_to_the_next_valence_band_eV": 0.72}, "ground_state": {"method": "r²SCAN+rVV10", "program": "dft", "energy_above_hull_meV_per_atom": 136, "magnetic_order": "none"}, "run_times": {"this_property": ["r²SCAN+rVV10 single point with band energies, 2 runs (7 atoms, 48 k-points): 4 s (bands at 1 k-point) and 16 s (bands at 72 k-points) on 4 vCPUs (Intel Xeon).", "r²SCAN+rVV10 single point with band energies, 4 runs (7 atoms, 48 k-points): from 8 s (bands at 273 k-points) to 16 s (bands at 320 k-points) on 16 vCPUs (Intel Xeon), summing to 49 s.", "BoltzTraP2, band interpolation and Boltzmann transport (7 atoms, 2 bands, 574 irreducible k-points): 6 s on 4 vCPUs (AMD EPYC).", "Together these used 15 vCPU-minutes."]}}